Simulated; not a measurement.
{"title": "Diffusion of Si through Ag, by vacancies", "series": ["Guests in Ag, on the host's site", "Si in elemental metals, on the host's site"], "method": "Plane-wave PAW DFT in our DFT code, in a neutral periodic cell of the ideal crystal, of fixed size, at 0 K, with no zero-point energy or spin–orbit coupling. The learned potential PET-MAD-S 1.6 proposed starting structures, and gives none of the values. r²SCAN relaxed them with quicker settings: a 2×2×2 k-mesh, a smearing of 0.2 eV, coarser grids, larger cores for a host's late metals, and plane waves that fade out around 390 eV. r²SCAN's energies are single points at those structures, on a 6×6×6 mesh (interpolated from a coarser one) with that cutoff at 450 eV and a search for lower electronic and magnetic states, and are extrapolated from a smearing of 0.1 eV to none. PBEsol, RPBE and optB86b-vdW gave single points on the coarse mesh, with spin only where r²SCAN has moments and with those structures stretched to each one's own lattice, and take r²SCAN's correction for the mesh.", "search": "The potential found 3 forms and tried 18 paths between them. r²SCAN then made 4 relaxations, screened the saddles that could matter by single points, and made 5 climbing-image elastic bands, from bent starts. No saddle's vibrations were calculated. The search allows one vacancy, within 5.3 Å of the guest, and at most one host atom on a wrong site, so it leaves out clusters of vacancies. This is diffusion through the perfect lattice, while in a real film grain boundaries are often much faster.", "definitions": "The migration barrier is the highest saddle of the lowest path found on which the guest can travel without end, over the defect's lowest form. The pair has to travel as a whole, so the vacancy must also get round the guest, or leave it and come back. A binding energy is positive where the two attract. The activation energies are the highest saddle over the lone guest on its site, with and without the cost of making the vacancy, and hold at low temperature while few guests are paired. But where a vacancy costs less than the binding energy, most guests on these sites are paired in equilibrium, so the one with equilibrium vacancies counts from the pair, and equals the migration barrier. Clusters aren't allowed for. A guest that prefers another sort of site has to pay that difference too. A removed host atom joins the host. A relaxation volume is by how much the defect would swell a free crystal, and directions are on the conventional cell's three axes.", "known_errors": "Against measurements, the main method's activation energies were 7% off on average (0.23 eV, and at worst 32% too low, for Pt in Pt) for self-diffusion in 9 metals, and 6% off on average (0.22 eV, and at worst 17% too high, for Al in Zr) for 14 solutes in Ni, W, Ti and Zr. Differences between guests in one host were off by 0.28 eV, which is 74% of their mean size, and 10 of the 11 over 0.3 eV had the right sign. That misses our mark for the differences. The barrier wasn't checked apart from the other terms. In tests, a final mesh 1.6 times as dense moved 9 barriers by 0.01 eV on average (0.4% of their size, and 0.03 eV at most), and 21 vacancies' formation energies by 0.03 eV on average (1.4% of their size, and 0.13 eV at most). Cells of twice the size moved 14 barriers by 0.09 eV on average (3.0% of their size, and 0.39 eV at most), and 12 vacancies' formation energies by 0.07 eV on average (2.3% of their size, and 0.29 eV at most). VASP in our DFT code's place moved 7 barriers by 0.01 eV on average (0.3% of their size, and 0.02 eV at most), and 4 vacancies' formation energies by 0.01 eV on average (0.3% of their size, and 0.02 eV at most). The search can miss a lower path or form. Of 53 routes that a test searched again, twice as hard and with other potentials, 4 ended with a saddle or a resting form over 0.1 eV lower, and 2 with one that much higher, by up to 23% of the barrier. Binding energies are less sure in proportion. The denser mesh moved 7 of them by 0.03 eV on average (9% of their size, and 0.06 eV at most), and the larger cells moved 10 by 0.04 eV (10%, and 0.14 eV at most).", "host": {"name": "Ag", "structure": "face-centred cubic", "space_group": "Fm-3m (225)", "r²SCAN lattice constants, Å": [4.105, 4.105, 4.105], "r²SCAN bulk modulus, GPa": 104, "supercell": "108 sites, at least 12.31 Å from their images"}, "values": {"migration barrier, eV": {"r²SCAN": 0.42, "PBEsol": 0.48, "RPBE": 0.37, "optB86b-vdW": 0.42}, "vacancy's formation energy, eV": {"r²SCAN": 0.84, "PBEsol": 0.99, "RPBE": 0.64, "optB86b-vdW": 0.95}, "activation energy with equilibrium vacancies, eV": {"r²SCAN": 1.16, "PBEsol": 1.46, "RPBE": 0.92, "optB86b-vdW": 1.3}, "binding energy of the lowest pair, eV": {"r²SCAN": 0.1, "PBEsol": 0.01, "RPBE": 0.08, "optB86b-vdW": 0.07}, "activation energy at a fixed concentration of vacancies, eV": {"r²SCAN": 0.32, "PBEsol": 0.47, "RPBE": 0.29, "optB86b-vdW": 0.35}, "r²SCAN binding energy of a pair 5.03 Å apart, eV": -0.02, "the path's highest hop that moves the guest": {"in which": "the guest moves 2.91 Å", "its top over the lowest pair, eV": {"r²SCAN": 0.42, "PBEsol": 0.48, "RPBE": 0.37, "optB86b-vdW": 0.41}}, "directions": "That barrier is for travel in all three dimensions.", "agreement": "r²SCAN, PBEsol, RPBE and optB86b-vdW put the migration barrier from 0.37 to 0.48 eV, a spread of 26% of r²SCAN's value."}, "rates": {"about": "Each is log₁₀ of a rate in s⁻¹, as ν exp(−E/kT) with that functional's energy. ν is 3 THz, the frequency in a sine-shaped well of the limiting hop's r²SCAN height, length and mass. That leaves out the entropy and the number of equivalent hops, which can add two or more decades, and an error of 0.1 eV is 0.75 decades at 400 °C.", "one pair's passages over the highest saddle": {"100 °C": {"r²SCAN": 6.8, "PBEsol": 5.9, "RPBE": 7.5, "optB86b-vdW": 6.8}, "400 °C": {"r²SCAN": 9.3, "PBEsol": 8.9, "RPBE": 9.7, "optB86b-vdW": 9.3}, "800 °C": {"r²SCAN": 10.5, "PBEsol": 10.2, "RPBE": 10.7, "optB86b-vdW": 10.5}}, "one guest atom's, with equilibrium vacancies": {"100 °C": {"r²SCAN": -3.2, "PBEsol": -7.3, "RPBE": -0.0, "optB86b-vdW": -5.1}, "400 °C": {"r²SCAN": 3.8, "PBEsol": 1.5, "RPBE": 5.6, "optB86b-vdW": 2.8}, "800 °C": {"r²SCAN": 7.0, "PBEsol": 5.6, "RPBE": 8.1, "optB86b-vdW": 6.4}}}, "the lowest form, in r²SCAN": {"form": "The guest is on a site of Ag, 0.0 Å from its centre. Empty site: Ag (2.9 Å from the guest).", "guest's nearest atoms' distances, Å": {"Ag": [2.8, 2.81, 2.81, 2.81, 2.85, 2.87, 2.87, 2.87, 2.87, 2.89, 2.89]}, "guest's Bader charge, e": 0.02, "guest's Bader volume, Å³": 18.0, "guest's moment, μB": 0.0, "relaxation volume, Å³": -8.9, "atoms around the guest (x y z from it, Å)": "Ag -0.04 -2.02 1.94; Ag -0.04 -2.03 -1.94; Ag -2.02 -0.05 -1.94; Ag -2.03 -0.04 1.94; Ag 2.02 2.02 0.00; Ag 2.03 -0.01 -2.03; Ag -0.01 2.03 2.03; Ag 2.03 -0.01 2.03; Ag -0.01 2.03 -2.03; Ag -2.04 2.04 0.00; Ag 2.04 -2.04 0.00"}, "the highest saddle, in r²SCAN": {"on a hop in which": "the guest moves 2.91 Å", "guest's nearest atoms' distances, Å": {"Ag": [2.53, 2.53, 2.54, 2.54, 3.15, 3.15, 3.21, 3.21]}, "guest's Bader charge, e": 0.22, "guest's Bader volume, Å³": 19.8, "guest's moment, μB": 0.0, "relaxation volume, Å³": -5.7, "atoms around the guest (x y z from it, Å)": "Ag -1.00 1.00 2.09; Ag -1.00 1.00 -2.10; Ag 1.03 -1.03 2.07; Ag 1.03 -1.03 -2.08; Ag -0.95 3.00 0.00; Ag -3.00 0.95 0.00; Ag 3.05 -1.00 0.00; Ag 1.00 -3.05 0.00"}, "path": {"about": "Energies here are r²SCAN's with the quicker settings, over form A, which is the lowest with the final ones. These hops can be repeated without end, and each round advances the guest by 1.45 Å along [0 1 1] on average.", "forms": {"A": {"energy, eV": 0.0, "form": "The guest is on a site of Ag, 0.0 Å from its centre. Empty site: Ag (2.9 Å from the guest)."}}, "hops": [{"from": "A", "to": "A", "in which": "an atom of Ag moves 2.69 Å", "top, eV": 0.39}, {"from": "A", "to": "A", "in which": "the guest moves 2.91 Å", "top, eV": 0.45}]}, "run_times": ["r²SCAN relaxation of the perfect supercell, in our DFT code (108 atoms): 87 s on 16 vCPUs (AMD EPYC).", "r²SCAN single points at the full cutoff, on the fine mesh with a search for lower electronic states, and on the coarse mesh, in our DFT code, 7 runs (107 to 108 atoms): 37 to 47 s each on one H100.", "single points in PBEsol, RPBE, optB86b-vdW, in our DFT code, 4 runs (107 to 108 atoms): 10 to 24 s each on one H100.", "relaxations of a reference crystal or molecule in each functional, in our DFT code, 4 runs (1 to 8 atoms): 6 to 16 s each on 8 vCPUs (AMD EPYC, Intel Xeon).", "a search for forms and paths with the learned potential PET-MAD-S 1.6, which only proposes structures (107 atoms): 384 s on 8 vCPUs (AMD EPYC).", "a stretch of the search for the lowest path, which is many r²SCAN relaxations and elastic bands, in our DFT code (107 atoms): 76 s on one H100.", "a search for single sites' forms with the learned potential PET-MAD-S 1.6, which only proposes structures, 2 runs (107 to 108 atoms): 65 to 145 s each on 4 vCPUs (Intel Xeon).", "r²SCAN relaxations of one site, in our DFT code, 2 runs (107 to 108 atoms): 76 to 240 s each on 8 vCPUs (AMD EPYC, Intel Xeon Platinum 8488C)."]}